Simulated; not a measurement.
{"formula": "Ba2MgHfS5", "space_group": "Cmc2_1", "property": "large polarons", "method": {"name": "r²SCAN+rVV10, by Fröhlich's model and Feynman's solution of it, from the band masses, the Born charges and the vibrations at Γ, with the response to a field in r²SCAN", "program": "dft", "known_error": "In our tests on six simple semiconductors and halides, the electrons' coupling lay within 20% of the value that follows from measurements in five (listed by Devreese, arXiv:cond-mat/0004497) and was half of it in CuCl (whose measured phonon we took from memory), and holes, edges of d or f bands and compounds of Pb, Bi or Po weren't tested."}, "notes": ["Spin–orbit coupling is left out. Where an edge is made of the levels of Hf, other than s levels, it can change that carrier's mass severalfold, and the other values change with the mass.", "Masses are in electron masses, at the polar phonons' energy from each band edge, and α is the Fröhlich coupling. The model leaves out short-range forces, which can trap a carrier whatever its α.", "Here k is in the reciprocal vectors of the cell that is given.", "The remaining notes are on the crystal's structure and ground state.", "The gap in r²SCAN+rVV10 is typically 20 to 30% too narrow, by our tests."], "structure": {"cell": {"a": 3.996, "b": 17.667, "c": 12.826}, "sites": [["Ba", "4a", 0, 0.1072, 0], ["Ba", "4a", 0, 0.1305, 0.3771], ["Mg", "4a", 0, 0.4444, 0.2342], ["Hf", "4a", 0, 0.2119, 0.6662], ["S", "4a", 0, 0.0661, 0.6308], ["S", "4a", 0, 0.2826, 0.0362], ["S", "4a", 0, 0.3067, 0.2998], ["S", "4a", 0, 0.3502, 0.6836], ["S", "4a", 0, 0.5017, 0.4003]], "relaxed_in": "r²SCAN+rVV10", "starting_structure": "a calculated one from the Alexandria database"}, "values": {"electron_frohlich_coupling": 2.48, "electron_polaron_binding_meV": 72, "electron_polaron_mass_m_e": 1.0, "hole_frohlich_coupling": 3.37, "hole_polaron_binding_meV": 97, "hole_polaron_mass_m_e": null, "mean_longitudinal_polar_phonon_meV": 28}, "ground_state": {"method": "r²SCAN+rVV10", "program": "dft", "energy_above_hull_meV_per_atom": 55, "magnetic_order": "none"}, "notes_on_the_results": {"notes": ["ε∞ is 5.41 and ε₀ is 24.4, and 1/ε∞ − 1/ε₀, as a mean over directions, is 0.137. The longitudinal polar modes that screen most lie between 13 and 49 meV. One mean stands for them only roughly.", "Electrons, at the zone-boundary point k = (0, 1, 0): the conductivity mass is 0.53, and α uses ⟨√m⟩² = 0.65. Summed over the polar modes, α is 2.48, and with a mean phonon of 28 meV the length √(ħ/2mω) is 14.4 Å. The polaron is bound by 72.0 meV, and its mass is 1.0. With the band's anisotropy, the coupling adds to the polaron's mass, to first order, as α = 3.35 would in a round band. By direction and band, the masses run from about 0.24 to 2.3 or more, so one mass stands for them only roughly.", "Holes, at Γ: the conductivity mass is 1.0, and α uses ⟨√m⟩² = 1.1. Summed over the polar modes, α is 3.37, and with a mean phonon of 27 meV the length √(ħ/2mω) is 11.3 Å. The polaron is bound by 97.2 meV, and its mass is 2.6. With the band's anisotropy, the coupling adds to the polaron's mass, to first order, as α = 4.22 would in a round band. By direction and band, the masses run from about 0.30 to 2.5 or more, so one mass stands for them only roughly. The band is no ellipsoid, and by a rough estimate its warping could change the polaron's mass by over a fifth. So the polaron's mass counts as no value.", "Each band within 0.12 eV of an edge is calculated out to 0.4 Å⁻¹ from it, and interpolated smoothly between the calculated directions. The conductivity mass is from the carriers' mean squared speed in those bands, by Boltzmann's weights. Their kT is set to two fifths of the phonons' energy, so that a parabolic band's current would be carried at that energy.", "For the coupling and the range of masses, a band is taken as a parabola in each direction, which understates α and the polaron's mass where it flattens further out. Where it doesn't reach the phonons' energy, the parabola is fitted where it comes nearest to that, and is rough. In the coupling, a split-off band counts by its Boltzmann factor at 300 K, or is left out if it's over 0.04 eV away and flat in some direction. A polaron's mass is the conductivity mass times the factor that Feynman's whole solution gives for the ellipsoid that best fits its band."]}, "run_times": {"this_property": ["r²SCAN+rVV10 finite-difference Γ-point phonons with their ground state (18 atoms, 40 k-points): 4.3 min on 16 vCPUs (Intel Xeon).", "r²SCAN DFPT permittivity and Born charges with their ground state (18 atoms, 40 k-points, further k-points of its own for the field's response): 2.3 min on 16 vCPUs (Intel Xeon).", "r²SCAN+rVV10 single point with band energies, 2 runs (18 atoms, 24 k-points, bands at 56 k-points): 28 to 29 s each on 16 vCPUs (Intel Xeon).", "Together these used 2.0 vCPU-hours."]}}